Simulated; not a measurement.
{"material": "amorphous SiO₂/largely crystalline HfO₂ with an oxide layer of Al", "family": "dipole layers between amorphous silica and largely crystalline hafnia", "design": {"dopant": "Al", "codopant": null, "share": 50}, "added_cations_1e14_per_cm2": {"Al": 7.26}, "method": "Learned potentials made this structure. NEP89 quenched the two films, and PET-MAD relaxed them, and then, with every mass set to 25 u, melted the middle of the stack at 5000 K, held it at 3200 K for 4.5 ps, cooled it to 1400 K in 9 ps and then to 100 K, and relaxed it. r²SCAN at 500 eV (PAW, Γ point, dipole correction) then relaxed it for up to 12 steps, towards 0.12 eV/Å. Atoms tagged 0 stayed where the potentials put them, and those tagged 2 moved as one body. The undoped stacks' and crystalline oxides' values were calculated beforehand in the DFT code, with the same PAW files. A threshold shift is the vacuum step of a blank, which is the same stack with a layer of HfO₂, less this stack's.", "check_against_measurements": "This method missed its check: for six elements, differences between mean shifts were 0.32 V off, where 0.25 was allowed and predicting no change gives 0.44. That supports a large change's direction, and not its size. The other quantities are unchecked. Measured with Al alone, in other stacks: +40 mV for each 10¹⁴/cm² (Suarez-Segovia et al., IEEE Electron Device Letters), and +0.12 V for 0.56 nm of its oxide (Zheng et al., IEEE Transactions on Electron Devices, 2022).", "limits": "There is no silicon channel, gate metal or fixed charge, and the layer was put at the interface by hand. The potentials have no explicit long-range electrostatics. PET-MAD's energies favour large dipoles more than r²SCAN's do, so it probably exaggerates differences between layers. The slab's free faces can set its gap. The melt's height is fixed by an assumed volume for each oxide, which the added thickness mostly repeats.", "note": "This is one small glass. Its step scatters from glass to glass by 0.6 to 1.2 V, depending on the layer, so only the mean of many is a prediction. A state's shares are as the DFT code divides it among the atoms, and another division would give other shares.", "zero_of_the_shifts": "The blank only adds HfO₂ to HfO₂, which should shift nothing, yet its vacuum step lies 0.26 ± 0.05 V from that of the stack with no layer, for an unknown cause. So the zero of these shifts is unsure by about that much, and those from the blank were mostly more negative than the measured ones.", "threshold_shift_of_all_cells_V": {"mean": 0.183, "standard_error": 0.08, "cells": 128, "mean_from_the_stack_with_no_layer": 0.448}, "r2SCAN": {"vacuum_step_hafnia_less_silica_eV": 0.171, "slab_gap_eV": 3.79, "highest_filled_state_shares": {"Si": 0.0, "O": 0.95, "Hf": 0.05, "Al": 0.0}, "lowest_empty_state_shares": {"Si": 0.22, "O": 0.65, "Hf": 0.06, "Al": 0.07}, "threshold_shift_V": -1.711, "largest_force_left_eV_per_angstrom": 0.093, "dopants": {"Al": {"effective_coordination_number": 4.09, "oxygen_bond_angstrom": 1.788, "share_of_its_oxygens_on_Si": 0.29, "share_of_its_oxygens_on_Hf": 0.62}}, "Si_O_Si_bridges": 43, "oxygens_on_one_Si": 9, "O_O_bonds": 0}, "structure_from_the_learned_potentials": {"cell_angstrom": [10.5, 10.5, 29.0], "elements": "Si O Si O O O O Si Si Si O Si Si O O O O O Si O O O Si Si O O Si O O Si Si O Si O O O O O Si O O Si O O O O O Si Si O O O O Si Si O O O O O O Si Si O O O O Si O Si O O O Hf Hf O Hf Hf O Hf Hf O O O O O O O O O Hf Hf Hf O O O O O O O Hf Hf Hf Hf O O O O Hf O O O Hf O O Hf O O O O O Hf O O O O O Hf O O O O Hf O Hf Hf Hf Hf O O O O O Hf O Al O Al Al Al O Al Al O O O Al O O O O Al O O", "tags": "11111001000011011001110101010110000100111000010100101100000111001011101122211121121121111122211112121112121211111212221211212212111211111211122111111111111111111111", "positions_angstrom": [[6.402, 6.818, 9.796], [0.191, 8.612, 12.829], [1.786, 4.337, 10.709], [3.255, 1.052, 12.131], [7.175, 0.293, 9.856], [4.228, 0.771, 6.116], [3.615, 0.023, 8.471], [10.077, 6.085, 10.179], [8.544, 1.323, 6.232], [1.654, 8.799, 6.737], [7.317, 7.693, 6.214], [6.32, 3.353, 6.269], [7.689, 4.492, 11.152], [7.095, 3.238, 10.304], [10.498, 6.438, 8.658], [6.718, 5.785, 10.992], [9.051, 4.85, 10.351], [3.289, 8.769, 6.568], [4.272, 9.977, 7.086], [6.751, 8.274, 10.419], [0.432, 0.833, 12.31], [8.422, 7.306, 13.307], [1.027, 1.058, 5.948], [5.837, 2.986, 9.315], [3.034, 5.487, 8.133], [4.883, 1.925, 10.125], [7.544, 6.204, 6.856], [9.436, 7.421, 10.828], [8.376, 9.32, 8.097], [4.791, 1.266, 11.611], [6.97, 10.395, 15.534], [3.107, 3.1, 7.243], [0.102, 6.146, 7.078], [7.594, 2.522, 5.684], [7.888, 10.376, 5.817], [8.391, 1.709, 12.179], [9.104, 5.886, 6.549], [1.35, 9.315, 8.278], [1.768, 1.449, 11.592], [9.693, 0.354, 10.114], [0.841, 5.595, 11.064], [2.081, 4.222, 7.778], [1.308, 1.248, 7.553], [0.946, 4.78, 6.77], [2.177, 1.953, 5.17], [1.658, 3.071, 11.706], [8.712, 1.345, 7.877], [6.878, 9.731, 11.027], [7.343, 9.203, 6.817], [6.665, 4.953, 6.276], [5.404, 2.296, 12.729], [1.139, 9.95, 5.69], [5.583, 10.334, 11.749], [4.019, 5.493, 9.405], [8.544, 0.18, 9.001], [5.803, 9.532, 7.208], [6.145, 2.661, 7.747], [0.892, 7.412, 6.428], [7.179, 6.339, 8.435], [7.826, 4.217, 12.759], [1.443, 3.776, 9.213], [9.432, 0.645, 11.706], [2.012, 0.276, 8.665], [4.918, 3.121, 5.432], [3.269, 4.986, 10.751], [10.025, 1.533, 5.588], [1.769, 0.898, 10.092], [9.295, 8.136, 12.264], [5.146, 4.409, 9.132], [3.613, 2.255, 5.942], [4.795, 6.9, 9.54], [8.42, 9.623, 11.919], [2.096, 9.637, 21.981], [9.102, 7.965, 23.112], [0.363, 5.529, 21.503], [0.791, 6.015, 19.412], [9.115, 2.667, 20.948], [8.916, 3.005, 16.851], [9.112, 4.539, 22.009], [2.305, 2.427, 16.715], [5.444, 7.562, 19.28], [7.353, 6.72, 23.24], [5.447, 10.156, 15.957], [6.521, 9.174, 18.776], [5.6, 1.573, 22.686], [2.008, 1.928, 18.949], [7.096, 6.189, 19.555], [6.883, 3.959, 17.159], [3.846, 4.61, 14.288], [5.983, 1.791, 18.904], [3.843, 0.238, 22.519], [7.344, 0.237, 22.53], [5.6, 7.974, 23.105], [3.926, 8.829, 19.842], [3.881, 3.605, 20.476], [1.72, 4.528, 16.471], [0.363, 3.59, 20.541], [3.855, 9.16, 23.822], [9.267, 9.91, 18.016], [9.103, 1.569, 22.702], [0.268, 0.779, 18.588], [4.322, 8.447, 15.616], [3.244, 0.011, 18.859], [3.863, 5.532, 21.502], [3.806, 6.258, 19.493], [2.102, 1.573, 22.684], [9.283, 4.535, 18.267], [2.091, 7.066, 21.305], [5.214, 5.085, 15.925], [3.847, 1.031, 20.627], [7.344, 3.583, 20.52], [0.13, 8.871, 15.661], [2.12, 2.67, 20.923], [5.613, 4.546, 21.999], [0.22, 2.24, 16.904], [0.342, 0.235, 22.529], [5.593, 7.066, 21.299], [3.852, 6.718, 23.242], [7.434, 1.031, 16.717], [0.348, 9.155, 23.83], [1.63, 0.262, 17.075], [7.494, 0.355, 18.815], [7.342, 9.158, 23.83], [1.356, 7.45, 17.403], [2.112, 4.543, 22.0], [0.353, 6.714, 23.248], [7.49, 0.983, 20.707], [7.368, 5.53, 21.501], [0.216, 1.064, 20.663], [3.739, 6.488, 15.86], [4.191, 3.745, 17.028], [5.602, 9.638, 21.97], [5.526, 2.222, 17.001], [1.455, 9.571, 19.254], [0.303, 5.695, 17.425], [7.686, 5.745, 17.762], [5.598, 2.634, 20.892], [2.099, 7.969, 23.11], [3.896, 1.219, 17.356], [3.416, 8.88, 17.433], [8.996, 1.921, 18.803], [9.106, 7.062, 21.304], [9.096, 9.633, 21.984], [2.223, 7.599, 19.308], [9.124, 7.063, 17.26], [8.366, 4.624, 14.46], [7.119, 5.779, 15.092], [9.272, 8.715, 16.733], [7.229, 7.488, 14.546], [7.287, 2.192, 13.541], [7.165, 0.525, 14.111], [0.993, 8.098, 14.28], [1.725, 9.067, 16.593], [5.858, 6.654, 17.304], [5.634, 7.967, 14.243], [9.486, 4.808, 15.835], [2.472, 5.466, 15.109], [2.512, 8.872, 14.907], [7.815, 8.932, 15.653], [5.746, 2.994, 15.043], [2.915, 2.157, 14.881], [4.262, 2.902, 14.071], [8.335, 2.887, 14.835], [1.226, 6.404, 14.414]]}, "structure_after_r2SCAN": {"cell_angstrom": [10.5, 10.5, 29.0], "elements": "Si O Si O O O O Si Si Si O Si Si O O O O O Si O O O Si Si O O Si O O Si Si O Si O O O O O Si O O Si O O O O O Si Si O O O O Si Si O O O O O O Si Si O O O O Si O Si O O O Hf Hf O Hf Hf O Hf Hf O O O O O O O O O Hf Hf Hf O O O O O O O Hf Hf Hf Hf O O O O Hf O O O Hf O O Hf O O O O O Hf O O O O O Hf O O O O Hf O Hf Hf Hf Hf O O O O O Hf O Al O Al Al Al O Al Al O O O Al O O O O Al O O", "tags": "11111001000011011001110101010110000100111000010100101100000111001011101122211121121121111122211112121112121211111212221211212212111211111211122111111111111111111111", "positions_angstrom": [[6.409, 6.793, 9.808], [0.298, 8.568, 12.73], [1.778, 4.32, 10.715], [3.266, 0.972, 12.078], [7.184, 0.264, 9.863], [4.228, 0.771, 6.116], [3.615, 0.023, 8.471], [10.063, 6.057, 10.164], [8.544, 1.323, 6.232], [1.654, 8.799, 6.737], [7.317, 7.693, 6.214], [6.32, 3.353, 6.269], [7.699, 4.457, 11.137], [7.089, 3.208, 10.292], [10.498, 6.438, 8.658], [6.712, 5.743, 10.989], [9.022, 4.833, 10.276], [3.289, 8.769, 6.568], [4.272, 9.977, 7.086], [6.79, 8.239, 10.417], [0.439, 0.816, 12.304], [8.544, 7.257, 13.268], [1.027, 1.058, 5.948], [5.826, 2.961, 9.319], [3.034, 5.487, 8.133], [4.886, 1.863, 10.088], [7.544, 6.204, 6.856], [9.442, 7.409, 10.778], [8.376, 9.32, 8.097], [4.802, 1.186, 11.568], [7.079, 10.256, 15.469], [3.107, 3.1, 7.243], [0.102, 6.146, 7.078], [7.594, 2.522, 5.684], [7.888, 10.376, 5.817], [8.374, 1.669, 12.154], [9.104, 5.886, 6.549], [1.35, 9.315, 8.278], [1.78, 1.42, 11.592], [9.701, 0.348, 10.102], [0.794, 5.543, 11.076], [2.081, 4.222, 7.778], [1.308, 1.248, 7.553], [0.946, 4.78, 6.77], [2.177, 1.953, 5.17], [1.693, 3.044, 11.702], [8.712, 1.345, 7.877], [6.913, 9.69, 11.036], [7.343, 9.203, 6.817], [6.665, 4.953, 6.276], [5.443, 2.214, 12.654], [1.139, 9.95, 5.69], [5.581, 10.252, 11.723], [4.013, 5.488, 9.414], [8.544, 0.18, 9.001], [5.803, 9.532, 7.208], [6.145, 2.661, 7.747], [0.892, 7.412, 6.428], [7.179, 6.339, 8.435], [7.904, 4.186, 12.723], [1.449, 3.768, 9.21], [9.438, 0.627, 11.698], [2.012, 0.276, 8.665], [4.918, 3.121, 5.432], [3.24, 5.013, 10.754], [10.025, 1.533, 5.588], [1.753, 0.91, 10.077], [9.375, 8.11, 12.223], [5.108, 4.372, 9.153], [3.613, 2.255, 5.942], [4.806, 6.883, 9.541], [8.467, 9.584, 11.898], [2.266, 9.452, 21.882], [9.272, 7.781, 23.012], [0.533, 5.344, 21.404], [0.962, 5.848, 19.308], [9.283, 2.492, 20.86], [9.065, 2.866, 16.786], [9.282, 4.355, 21.91], [2.44, 2.308, 16.633], [5.607, 7.406, 19.208], [7.523, 6.536, 23.14], [5.562, 9.999, 15.884], [6.692, 9.019, 18.69], [5.771, 1.389, 22.587], [2.165, 1.786, 18.848], [7.258, 6.028, 19.462], [7.014, 3.829, 17.076], [3.98, 4.518, 14.206], [6.137, 1.635, 18.809], [4.014, 0.053, 22.419], [7.515, 0.053, 22.431], [5.77, 7.789, 23.006], [4.083, 8.681, 19.723], [4.052, 3.436, 20.375], [1.855, 4.416, 16.358], [0.534, 3.416, 20.446], [4.025, 8.975, 23.722], [9.417, 9.783, 17.906], [9.273, 1.385, 22.603], [0.424, 0.635, 18.496], [4.424, 8.323, 15.51], [3.402, -0.131, 18.757], [4.033, 5.348, 21.403], [3.969, 6.111, 19.383], [2.272, 1.389, 22.585], [9.419, 4.402, 18.174], [2.262, 6.882, 21.206], [5.344, 4.999, 15.854], [4.005, 0.864, 20.529], [7.512, 3.411, 20.427], [0.253, 8.74, 15.556], [2.292, 2.496, 20.836], [5.783, 4.362, 21.9], [0.371, 2.124, 16.827], [0.512, 0.051, 22.43], [5.764, 6.881, 21.2], [4.023, 6.534, 23.143], [7.561, 0.889, 16.633], [0.518, 8.971, 23.731], [1.768, 0.133, 16.963], [7.65, 0.2, 18.723], [7.512, 8.974, 23.731], [1.484, 7.327, 17.303], [2.282, 4.359, 21.901], [0.523, 6.53, 23.149], [7.645, 0.812, 20.611], [7.538, 5.345, 21.402], [0.382, 0.895, 20.563], [3.849, 6.37, 15.798], [4.335, 3.624, 16.908], [5.772, 9.454, 21.87], [5.677, 2.105, 16.93], [1.615, 9.431, 19.143], [0.442, 5.572, 17.34], [7.83, 5.604, 17.673], [5.771, 2.461, 20.81], [2.269, 7.784, 23.011], [4.043, 1.108, 17.262], [3.54, 8.758, 17.314], [9.149, 1.78, 18.715], [9.276, 6.878, 21.204], [9.266, 9.448, 21.885], [2.378, 7.45, 19.218], [9.259, 6.933, 17.162], [8.513, 4.497, 14.41], [7.28, 5.658, 15.052], [9.405, 8.58, 16.638], [7.346, 7.365, 14.501], [7.287, 2.106, 13.582], [7.234, 0.4, 14.047], [1.114, 7.995, 14.164], [1.849, 8.939, 16.495], [5.993, 6.533, 17.219], [5.748, 7.791, 14.156], [9.642, 4.678, 15.757], [2.593, 5.364, 15.008], [2.631, 8.755, 14.786], [7.931, 8.806, 15.588], [5.908, 2.848, 14.92], [3.044, 2.039, 14.795], [4.371, 2.817, 14.016], [8.468, 2.765, 14.771], [1.379, 6.302, 14.255]]}, "run_times": ["melt and quench of 2 cells with the learned potential PET-MAD, 64 runs (164 atoms): 2,243 to 5,578 s each on 4 vCPUs (AMD EPYC, Intel Xeon).", "r²SCAN relaxation, 128 runs (164 atoms): 92 to 671 s each on 16 vCPUs (AMD EPYC, Intel Xeon).", "HSE06 single point, 4 runs (164 atoms): 344 to 856 s each on 16 vCPUs (AMD EPYC, Intel Xeon)."]}